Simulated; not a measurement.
{"formula": "Ga4TeSe3", "space_group": "P6_3mc", "property": "effective masses", "method": {"name": "r²SCAN+rVV10 without spin–orbit coupling or phonons, as the bare bands' conductivity masses, averaged over each edge's carriers at 300 K", "program": "The DFT code and BoltzTraP2 26.3.1", "known_error": "In our tests against HSE06 with spin–orbit coupling, r²SCAN's mean masses were 8% off for the electrons of 12 semiconductors and 13% off for the holes of nine, which were mostly too light."}, "notes": ["A carrier's mass is the harmonic mean over directions.", "The distance to the next band is the least at one k-point, among the states within 0.1 eV of the edge.", "Spin–orbit coupling on its heavy atoms can change the masses markedly.", "The remaining notes are on the crystal's structure and ground state.", "Without spin–orbit coupling, a narrow gap in r²SCAN+rVV10 of a compound of Sb, Te, Hg or Tl can be too wide as well as too narrow.", "With spin–orbit coupling a gap in r²SCAN+rVV10 is usually too narrow, so it needn't be nearer the real one than the gap without."], "structure": {"cell": {"a": 3.839, "c": 32.535}, "sites": [["Ga", "2a", 0, 0, 0], ["Ga", "2a", 0, 0, 0.0748], ["Ga", "2b", "1/3", "2/3", 0.2433], ["Ga", "2b", "1/3", "2/3", 0.3178], ["Te", "2a", 0, 0, 0.3596], ["Se", "2a", 0, 0, 0.2088], ["Se", "2b", "1/3", "2/3", 0.4655], ["Se", "2b", "1/3", "2/3", 0.6091]], "relaxed_in": "r²SCAN+rVV10", "starting_structure": "a calculated one, made by putting other elements into a structure from the Materials Project or the Crystallography Open Database and relaxing it with the learned potential PET-OMat"}, "values": {"electron_mass_mₑ": 0.16, "electron_masses_by_direction_mₑ": {"in the ab plane": 0.15, "along c": 0.17}, "electron_density_of_states_mass_mₑ": 0.15, "effective_density_of_conduction_states_at_300_K_per_cm3": 1.4e+18, "conduction_bottom_at": "Γ", "distance_to_the_next_conduction_band_eV": 0.17, "hole_mass_mₑ": 0.39, "hole_masses_by_direction_mₑ": {"in the ab plane": 1.0, "along c": 0.17}, "hole_density_of_states_mass_mₑ": 0.74, "effective_density_of_valence_states_at_300_K_per_cm3": 1.6e+19, "valence_top_at": "Γ", "distance_to_the_next_valence_band_eV": 0.0}, "ground_state": {"method": "r²SCAN+rVV10", "program": "dft", "energy_above_hull_meV_per_atom": 25, "magnetic_order": "none"}, "run_times": {"this_property": ["r²SCAN+rVV10 single point with band energies, 6 runs (16 atoms, 36 k-points): from 11 s (bands at 32 k-points) to 95 s (bands at 320 k-points) on 16 vCPUs (AMD EPYC), summing to 4.0 min.", "BoltzTraP2, band interpolation and Boltzmann transport (16 atoms, 10 bands, 273 irreducible k-points): 43 s on 4 vCPUs (AMD EPYC).", "Together these used 67 vCPU-minutes."]}}